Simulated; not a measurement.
{"formula": "Fe2Sc3B2N3", "space_group": "I4/mmm", "property": "relaxed structure and formation energy", "method": {"name": "r²SCAN", "program": "dft", "known_error": "On magnetic metals in our tests, it missed measured formation enthalpies by 0.08 eV per atom and volumes by 2% on average. Its competing phases and elements may have used any of our builds. Put on one zero, their energies agreed within 0.13 meV per atom in nine of ten, but about one magnetic run in fifty ended in another state."}, "notes": ["A learned potential took the relaxation's first steps, and DFT finished it. No distortion of lower symmetry was looked for, except any that an order of spins or orbitals brings, so the crystal may be unstable against one.", "The hull is built from a list of measured and predicted phases of these elements, in the same method. Most of those were relaxed by a learned potential and then loosely by DFT, which in a few left the potential's cell as it was.", "In our tests the cohesive energies of 22 transition metals missed by 0.4 eV per atom on average, and a compound carries its elements' errors in proportion.", "The states at the Fermi level are averaged over about 0.1 eV.", "A label such as Sc1 counts that element's sites, in the structure's order.", "Our list of phases has no other structure of this formula, so none was compared.", "r²SCAN can give a metal moments that are too large, or that the real one lacks, and can choose the wrong order."], "caution": "Some of these results are doubtful; see the notes after them.", "values": {"formation_energy_eV_per_atom": -1.314, "energy_above_hull_meV_per_atom": 111, "cohesive_energy_eV_per_atom": 6.13, "band_gap_eV": 0.0, "states_at_fermi_level_per_eV_per_atom": 0.25, "unenhanced_sommerfeld_coefficient_mJ_per_K2_per_mol_of_atoms": 0.58, "density_g_per_cm3": 4.95, "volume_Å3_per_atom": 10.41, "magnetic_order": "ferromagnetic", "kind_of_order_is_decided_in_this_method": false, "net_moment_μB_per_formula_unit": 2.73, "dimensions_of_bonding": 3, "is_polar": false, "nearest_neighbours_Å": {"B–N": 1.46, "Fe–B": 2.1, "Sc–N": 2.13}, "neighbours": {"Fe": "4 B at 2.10 Å, 4 Fe at 2.30 Å and 4 Sc at 3.10 Å [FeB₄ tetrahedron, angles 102 to 113°]", "Sc1": "6 N (2 at 2.13 and 4 at 2.30 Å) and 12 Sc (8 at 3.23 and 4 at 3.25 Å) [ScN₆ octahedron]", "Sc2": "5 N (1 at 2.27 and 4 at 2.31 Å), 4 B at 2.65 Å, 4 Fe at 3.10 Å and 8 Sc (4 at 3.23 and 4 at 3.25 Å)", "B": "1 N at 1.46 Å, 4 Fe at 2.10 Å and 4 Sc at 2.65 Å", "N1": "6 Sc (2 at 2.27 and 4 at 2.30 Å)", "N2": "1 B at 1.46 Å and 5 Sc (1 at 2.13 and 4 at 2.31 Å)"}, "lowest_mixture_of_other_formulas": [{"formula": "ScN", "space_group": "Fm-3m", "share_of_atoms": 0.547, "formation_energy_eV_per_atom": -2.18, "structure_is_from": "the Materials Project"}, {"formula": "Fe2B", "space_group": "I4/mcm", "share_of_atoms": 0.28, "formation_energy_eV_per_atom": -0.243, "structure_is_from": "the Materials Project"}, {"formula": "Sc2FeB6", "space_group": "Pbam", "share_of_atoms": 0.12, "formation_energy_eV_per_atom": -0.764, "structure_is_from": "OQMD"}, {"formula": "BN", "space_group": "P6_3/mmc", "share_of_atoms": 0.053, "formation_energy_eV_per_atom": -1.379, "structure_is_from": "the Materials Project"}], "energy_above_that_mixture_meV_per_atom": 111}, "structure": {"cell": {"a": 3.254, "c": 19.663}, "sites": [["Fe", "4d", 0, 0.5, 0.25], ["Sc", "2a", 0, 0, 0], ["Sc", "4e", 0, 0, 0.3844], ["B", "4e", 0, 0, 0.1827], ["N", "2b", 0, 0, 0.5], ["N", "4e", 0, 0, 0.1085]], "relaxed_in": "r²SCAN", "before_relaxation": {"source": "a calculated one from the Alexandria database", "space_group": "I4/mmm", "cell": {"a": 3.278, "c": 19.643}, "sites": [["Fe", "4d", 0, 0.5, 0.25], ["Sc", "2a", 0, 0, 0], ["Sc", "4e", 0, 0, 0.3847], ["B", "4e", 0, 0, 0.1837], ["N", "2b", 0, 0, 0.5], ["N", "4e", 0, 0, 0.109]]}}, "notes_on_the_results": {"notes": ["Through its 6 N, Sc1 shares edges with 12 Sc, and corners with 4 Sc (Sc–N–Sc 180°). Through its 5 N, Sc2 shares edges with 8 Sc, and corners with 5 Sc (Sc–N–Sc 173 to 180°). That count leaves out Fe and B.", "The formation energy is relative to ferromagnetic bcc Fe, hcp Sc (ferromagnetic in r²SCAN, unlike the real metal; the moments lower that metal by about 40 meV per Sc atom), α-rhombohedral B and N₂ molecules.", "The magnetic order is undecided, since the lowest states are too close to rank with confidence.", "Its electrons could fill whole bands, but these overlap the next by at least 1.54 eV."]}, "run_times": {"relaxation_and_ground_state": ["The learned potential PET-OMat, first guess at the structure, which DFT may not use (10 atoms): 7 s on 4 vCPUs (AMD EPYC).", "r²SCAN single point, 6 runs (10 atoms): from 9 s (100 k-points, spin-polarised) to 13 s (392 k-points, spin-polarised, light settings) on 4 vCPUs (AMD EPYC), summing to 68 s.", "r²SCAN single point, 12 runs (spin-polarised): from 10 s (20 atoms, 200 k-points, light settings) to 23 s (40 atoms, 144 k-points, light settings) on 16 vCPUs (AMD EPYC), summing to 2.9 min.", "r²SCAN relaxation, 3 runs (spin-polarised): from 10 s (10 atoms, 400 k-points, 6 steps) to 25 s (20 atoms, 225 k-points, 6 steps) on 16 vCPUs (AMD EPYC), summing to 50 s.", "r²SCAN single point, 2 runs (10 atoms, 400 k-points, spin-polarised, light settings): 32 to 36 s each on 4 vCPUs (AMD EPYC).", "r²SCAN single point (20 atoms, 200 k-points, spin-polarised, light settings): 15 s on 16 vCPUs (AMD EPYC).", "r²SCAN single point with band energies (10 atoms, 1,024 k-points, bands at 198 k-points, spin-polarised): 13 s on 16 vCPUs (AMD EPYC).", "Together these used 77 vCPU-minutes."]}}